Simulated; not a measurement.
{"formula": "CaAgAu", "space_group": "Imm2", "property": "relaxed structure and formation energy", "method": {"name": "r²SCAN", "program": "dft", "known_error": "On alloys and other crystals with few anions or none in our tests, it missed measured formation enthalpies by 0.05 eV per atom and volumes by 1.5% on average. Its competing phases and elements may have used any of our builds. Put on one zero, their energies agreed within 0.13 meV per atom in nine of ten, but about one magnetic run in fifty ended in another state."}, "notes": ["A learned potential took the relaxation's first steps, and DFT finished it. No distortion of lower symmetry was looked for, except any that an order of spins or orbitals brings, so the crystal may be unstable against one.", "The values with spin–orbit coupling rest on a further run, with no atom moved. All the others leave it out.", "The hull is built from a list of measured and predicted phases of these elements, in the same method. Most of those were relaxed by a learned potential and then loosely by DFT, which in a few left the potential's cell as it was.", "In our tests the cohesive energies of 22 transition metals missed by 0.4 eV per atom on average, and a compound carries its elements' errors in proportion.", "The states at the Fermi level are averaged over about 0.1 eV.", "A label such as Ca1 counts that element's sites, in the structure's order.", "The formation energy is relative to fcc Ca, fcc Ag and fcc Au."], "values": {"formation_energy_eV_per_atom": -0.548, "energy_above_hull_meV_per_atom": 31, "cohesive_energy_eV_per_atom": 3.34, "band_gap_eV": 0.0, "states_at_fermi_level_per_eV_per_atom": 0.32, "unenhanced_sommerfeld_coefficient_mJ_per_K2_per_mol_of_atoms": 0.75, "density_g_per_cm3": 8.45, "volume_Å3_per_atom": 22.59, "magnetic_order": "none", "formation_energy_with_spin_orbit_eV_per_atom": -0.549, "band_gap_with_spin_orbit_eV": 0.0, "states_at_fermi_level_with_spin_orbit_per_eV_per_atom": 0.32, "dimensions_of_bonding": 3, "is_polar": true, "nearest_neighbours_Å": {"Ag–Au": 2.72, "Ca–Au": 3.18, "Ca–Ag": 3.2}, "neighbours": {"Ca1": "6 Au (2 at 3.18 and 4 at 3.23 Å), 6 Ag (4 at 3.32 and 2 at 3.39 Å) and 2 Ca at 3.64 Å", "Ca2": "6 Ag (2 at 3.20 and 4 at 3.22 Å), 6 Au (4 at 3.27 and 2 at 3.45 Å) and 2 Ca at 3.64 Å", "Ag": "3 Au (1 at 2.72 and 2 at 2.73 Å), 1 Ag at 2.87 Å and 6 Ca at 3.20 to 3.39 Å", "Au": "3 Ag (1 at 2.72 and 2 at 2.73 Å), 1 Au at 3.00 Å and 6 Ca at 3.18 to 3.45 Å"}, "lowest_mixture_of_other_formulas": [{"formula": "CaAu", "space_group": "P2_1/m", "share_of_atoms": 0.667, "formation_energy_eV_per_atom": -0.853, "structure_is_by_analogy": true}, {"formula": "Ag", "share_of_atoms": 0.333}], "energy_above_that_mixture_meV_per_atom": 21}, "structure": {"cell": {"a": 4.663, "b": 7.153, "c": 8.127}, "sites": [["Ca", "2a", 0, 0, 0], ["Ca", "2b", 0, 0.5, 0.0857], ["Ag", "4d", 0, 0.2008, 0.3779], ["Au", "4d", 0, 0.2904, 0.7036]], "relaxed_in": "r²SCAN", "before_relaxation": {"source": "a calculated one from the Open Quantum Materials Database", "space_group": "Imm2", "cell": {"a": 4.695, "b": 7.11, "c": 8.24}, "sites": [["Ca", "2a", 0, 0, 0], ["Ca", "2b", 0, 0.5, 0.0796], ["Ag", "4d", 0, 0.2075, 0.376], ["Au", "4d", 0, 0.2883, 0.7015]]}}, "notes_on_the_results": {"notes": ["The crystal lies 31 meV per atom above another structure of this formula, one built by analogy with a form of CaAuCd, in space group Pnma. That structure has a formation energy of −0.579 eV per atom and 22.4 Å³ per atom, and is listed with 12 atoms in its primitive cell. On its own mesh of k-points, that structure's gap is zero in r²SCAN.", "No lower state came from starting with parallel spins."]}, "run_times": {"relaxation_and_ground_state": ["The learned potential PET-MAD, first guess at the structure, which DFT may not use (6 atoms): 12 s on 4 vCPUs (AMD EPYC).", "r²SCAN single point, 5 runs (6 atoms): from 12 s (256 k-points, light settings) to 35 s (648 k-points) on 4 vCPUs (Intel Xeon), summing to 1.8 min.", "r²SCAN relaxation (6 atoms, 288 k-points, 5 steps): 39 s on 4 vCPUs (Intel Xeon).", "r²SCAN single point with band energies (6 atoms, 360 k-points, bands at 249 k-points): 11 s on 16 vCPUs (AMD EPYC).", "r²SCAN single point with density of states (6 atoms, 144 k-points, 1,152-point k-mesh for the density of states): 31 s on 4 vCPUs (Intel Xeon).", "r²SCAN+SOC single point with density of states (6 atoms, 144 k-points, 1,152-point k-mesh for the density of states): 40 s on 16 vCPUs (Intel Xeon).", "Together these used 26 vCPU-minutes."]}}